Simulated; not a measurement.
{"formula": "Y5Ir2Pd", "space_group": "I4/mcm", "property": "orbital make-up of the electronic states", "method": {"name": "r²SCAN, with Löwdin's projections of the states", "program": "our DFT code", "known_error": "In our tests on 61 crystals, our DFT code and VASP agreed within 0.05 eV on a centre and 1 point on a share nine times in ten, but another choice of orbitals often changes a share by 10 to 60% of itself, and typically moves a centre by 0.1 eV, or by 0.3 for an early metal's d and 0.7 for a metal's p."}, "notes": ["Our DFT code projects the states on free atoms' orbitals, made orthogonal by Löwdin's method, and our own script averages over energy, so counts and shares are approximate.", "A shell's centre is the mean energy of the middle 80% of its filled states, over all its element's atoms, and its marks are the means around their 10% and 90% points. Its count includes its share of the bonds, so a formally empty shell has one too.", "Energies are from the Fermi level, and states are counted down to −12 eV, or −17 for Y 4d. A shell may have gaps between its marks, so its centre is a mean and needn't be a level. Weight in a distant band can pull a mark far out, and the centre too.", "Densities of states are of both spins, and are converged to about 5%, except beside narrow peaks and in dips. Those at the Fermi level are averaged over about 0.1 eV, so beside a steep edge they take in its tail.", "The rest of the states lies in shells that aren't named, such as most elements' outer s, or in no orbital, as between the atoms. Most metals' empty p shells aren't projected on, so their neighbours' counts and shares take in part of that weight.", "The d shell of Y is wide enough to take in part of the neighbours' states, so its weight in the filled states and at the Fermi level can be too high.", "These states are calculated without spin–orbit coupling, which would split Ir 5d."], "caution": "The crystal's structure or ground state is in some doubt; see the notes after the results.", "structure": {"cell": {"a": 7.553, "c": 13.595}, "sites": [["Y", "4c", 0, 0, 0], ["Y", "16l", 0.1655, 0.6655, 0.1385], ["Ir", "8h", 0.3641, 0.8641, 0], ["Pd", "4a", 0, 0, 0.25]], "relaxed_in": "r²SCAN", "starting_structure": "a calculated one from the Alexandria database"}, "values": {"filled_shells": {"Y 4d": {"electrons_per_atom": 2.0, "centre_eV": -2.21, "lower_mark_eV": -3.9, "upper_mark_eV": -0.2}, "Ir 5d": {"electrons_per_atom": 8.1, "centre_eV": -2.78, "lower_mark_eV": -3.7, "upper_mark_eV": -1.7}, "Pd 4d": {"electrons_per_atom": 9.3, "centre_eV": -3.02, "lower_mark_eV": -3.5, "upper_mark_eV": -2.5}}, "states_at_the_fermi_level_per_eV_per_atom": 0.88, "mean_states_per_eV_per_atom_in_ranges_from_the_fermi_level": {"−1.5 to 0 eV": 0.53, "−0.3 to 0 eV": 0.71, "0 to 0.3 eV": 0.71, "0 to 1.5 eV": 1.04}, "shares_at_the_fermi_level_percent": {"Y 4d": 71, "Ir 5d": 7, "Pd 4d": 2, "the rest": 20}, "states_at_the_fermi_level_per_eV_per_atom_of_its_element": {"Y 4d": 1.0, "Ir 5d": 0.23, "Pd 4d": 0.17}}, "ground_state": {"method": "r²SCAN", "program": "our DFT code", "energy_above_hull_meV_per_atom": 34, "magnetic_order": "ferromagnetic", "kind_of_order_is_decided_in_this_method": false}, "notes_on_the_results": {"notes": ["Within 1.5 eV of the Fermi level the density of states, per eV and atom and averaged over about 0.1 eV, is highest (1.50) at +0.90 eV. Within 1.5 eV of the Fermi level it is lowest (0.36) at −1.20 eV.", "The remaining notes are on the crystal's structure and ground state.", "DFT often gives a metal weak moments that the real one lacks, so this one's may not be real."]}, "run_times": {"this_property": ["Our DFT code, r²SCAN single point with density of states (16 atoms, 6×6×6 k-mesh, 10×10×10 k-mesh for the density of states, spin-polarised): 66 s on 16 vCPUs (AMD EPYC)."]}}